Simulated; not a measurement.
{"formula": "Ba4Zr3O10", "space_group": "I4/mmm", "property": "point defect", "of": {"defect": "Zr on Ba's site", "site": ["Ba", "4e", 0, 0, 0.2963]}, "method": {"name": "r²SCAN supercell at one k-point, searched from several starting structures in PBEsol, relaxed in VASP, given its energies by single points in our DFT code, corrected for its size, and set against HSE06's band edges", "program": "VASP 6.6.1 for the supercells' structures, with our DFT code for their energies, our DFT code for the band edges and the permittivity, and pydefect 0.10.1 for the correction", "known_error": "This sort of defect wasn't checked systematically, but donors' levels deeper than 0.1 eV were 0.4 eV from measured ones on average, and anion vacancies' 0.6 eV; formation energies were 0.5 eV off for Schottky and Frenkel pairs, nearly all in halides, and a like calculation of neutral oxygen vacancies was 0.8 eV off. All those tests but the oxygen vacancies' had VASP's energies for the supercells, and not our DFT code's. The cells weren't relaxed again in our DFT code, which would usually change the energies only slightly. A capture's relaxation and emission peak are more sensitive to that."}, "notes": ["Each charge's spin was chosen at a k-point that splits degenerate levels, and in PBEsol unless another came close there, so a higher one may be the true one. Only the nearest neighbours are listed, so longer bonds may be left out. HSE06 often makes so wide a gap too narrow, by a few tenths of an eV or, in the widest, by over 2 eV, so levels may lie further from one edge or both than is given, and one just inside the true gap may be missed. The edges' error also passes into the formation energies of charged states, and of those with a shallow or localised carrier.", "The remaining notes are on the crystal's structure and ground state.", "The gap in r²SCAN is typically 20 to 30% too narrow, by our tests."], "caution": "Some of these results are doubtful; see the notes after them.", "structure": {"cell": {"a": 4.204, "c": 30.258}, "sites": [["Ba", "4e", 0, 0, 0.2963], ["Ba", "4e", 0, 0, 0.4311], ["Zr", "2a", 0, 0, 0], ["Zr", "4e", 0, 0, 0.1399], ["O", "4c", 0, 0.5, 0], ["O", "4e", 0, 0, 0.0695], ["O", "4e", 0, 0, 0.2089], ["O", "8g", 0, 0.5, 0.139]], "relaxed_in": "r²SCAN", "starting_structure": "a calculated one from the Alexandria database"}, "values": {"host_band_gap_eV": 4.69, "stable_charges": [2, 0], "further_charges_may_be_stable": true, "transition_levels": [{"charges": "+2/0", "above_valence_band_eV": 4.58, "below_conduction_band_eV": 0.11}], "formation_energy_with_fermi_level_at_valence_band_top_eV": {"+2": -5.3, "+1": -0.67, "0": 3.86}, "formation_energy_with_fermi_level_in_mid_gap_eV": -0.61, "growth_for_these_energies": {"favours_the_defect": "most", "chemical_potentials_from_elements_at_0_K_eV": {"Zr": -0.82, "Ba": 0.0}, "in_equilibrium_with": ["elemental Ba", "solid BaZrO₃ from the Materials Project"]}, "opposite_growth": {"chemical_potentials_from_elements_at_0_K_eV": {"Zr": -10.08, "Ba": -4.6}, "in_equilibrium_with": ["O₂ gas at 1000 K and 1 bar", "solid Ba₃Zr₂O₇ from the Materials Project"], "adds_to_formation_energy_eV": 4.66}, "capture_of_a_carrier": {"charge_before": 0, "captures": "hole", "zero_phonon_line_eV": 4.52, "relaxation_energy_eV": 0.81, "mean_phonon_energy_meV": 51, "huang_rhys_factor": 16.0, "classical_barrier_to_nonradiative_capture_eV": 4.23, "emission_peak_if_radiative_eV": 3.71, "emission_width_at_300_K_eV": 0.55}}, "ground_state": {"method": "r²SCAN", "program": "our DFT code", "energy_above_hull_meV_per_atom": 0, "magnetic_order": "none"}, "notes_on_the_results": {"notes": ["Charges from +2 to 0 were calculated, in a supercell of 85 atoms whose images lie 9.4 Å apart. There, at one mean-value k-point, away from Γ, VASP relaxed 14 defect structures with PBEsol, and then, with r²SCAN, the best at each charge that the defect held. A relaxation stops, often at its first step in the second functional, once it is predicted to gain under 4 meV more in the first or 8 meV in the second, and that gain is counted. One that runs out of steps may have up to 50 meV left. The size correction (after Kumagai and Oba) uses a static permittivity of 28 to 47 by axis. Of two sites it is on the one that is lowest at a charge of +2, by 1.52 eV in PBEsol. Its other charges were started only there, and on another site its levels may differ.", "Aligned by the mean electrostatic potential, HSE06's valence-band top lies 0.72 eV below r²SCAN's, and its conduction-band bottom 0.28 eV above r²SCAN's, whose gap is 3.69 eV with the supercell's settings. Unless it is said below, a deep level stays put while those edges move, so its depth changes by that edge's shift.", "The formation energies and levels are from single points in our DFT code with r²SCAN, at the same k-point, on the structures that VASP relaxed: the perfect cell's and the defect's at charges of +2, +1 and 0, and also as the trapped electron distorts it. The elements' energies are our DFT code's too, as the chemical potentials are. The structures, the spins, the orbitals that decide which states count and the relaxation that follows a capture are VASP's. So are r²SCAN's own gap and band edges above, and the energy by which the perfect crystal traps a carrier, which therefore compares only roughly with the energies here.", "The level (+2/0) takes more than one electron at once, but there the charge +1 lies 0.05 eV higher, so near that a negative U isn't shown.", "At a charge of +2, it has 5 O at 1.96 to 2.18 Å, where Ba had 9 O at 2.64 to 2.98 Å (of which 4 O are now 3.39 Å away), and lies 0.4 Å off the site, and 4 O atoms have moved 0.8 Å towards the defect's site. At a charge of 0, it has 4 O at 2.05 to 2.34 Å, where Ba had 9 O at 2.64 to 2.98 Å (of which 5 O are now 3.55 to 4.03 Å away), and lies 1.0 Å off the site.", "At a charge of 0 the defect can capture a hole from the valence-band top, which frees 4.52 eV. The atoms then move, by 2.6 amu^½ Å in mass-weighted distance, and give 0.81 eV to phonons, so the emission peaks at 3.71 eV. Of that relaxation, 0.33 eV is the correction for the cell's size, mostly for the ions' polarisation beyond it. The motion and its forces are only those within the cell. By the forces that set off that motion, the phonons' mean energy is 51 meV, and so the Huang–Rhys factor is 16. That makes the band 0.48 eV wide at half its height in the cold, and 0.55 eV at 300 K. The two states' parabolas cross 4.2 eV up, which is the classical barrier to capture without light. Any error in HSE06's gap passes into these energies. This capture is at the level (+1/0), 4.52 eV above the valence-band top and 0.16 eV below the conduction-band bottom. That isn't among the levels above, since the state at a charge of +1 misses being stable by 0.05 eV where it comes nearest. In that state, with one unpaired electron and 77% of the atoms' spin on one Zr, it has 4 O at 2.02 to 2.30 Å, where Ba had 9 O at 2.64 to 2.98 Å (of which 5 O are now 3.35 to 3.83 Å away), and lies 0.9 Å off the site. Stiff modes rule the phonons' mean energy, so the Huang–Rhys factor is a lower bound. This isn't the light of a transition within Zr's own d or f shells, which wasn't calculated. The hole is taken from its band's edge, though by this method it first traps itself in this crystal, by 0.51 eV, which would lower the zero-phonon line by as much. In our tests in GaN, this method's emission peaks were 0.15 to 0.9 eV too low.", "Where Zr has a partly filled d or f shell, its levels are less sure, since r²SCAN misplaces such a shell. No run was made at a negative charge, since the search stops where PBEsol shows no level of the defect's own for more electrons, so such a state isn't ruled out.", "O₂ is taken as no richer than at 1000 K and 1 bar, and all else is at 0 K. With the Fermi level less than 2.65 eV above the valence-band top its energy is below zero, so it would form until it had pushed the Fermi level back."]}, "run_times": {"this_property": ["Our DFT code, r²SCAN single point, 6 runs: from 16 s (17 atoms, 49 k-points) to 70 s (85 atoms, 1 k-point, spin-polarised, charged cell) on 4 vCPUs (Intel Xeon), summing to 3.4 min.", "Our DFT code, HSE06 single point with band energies (17 atoms, 25 k-points, bands at 3 k-points): 31 s on 16 vCPUs (AMD EPYC).", "Our DFT code, r²SCAN single point with band energies (17 atoms, 81 k-points, bands at 4 k-points): 5 s on 16 vCPUs (AMD EPYC).", "Our DFT code, r²SCAN single point with band energies (17 atoms, 81 k-points, bands at 15 k-points): 33 s on 4 vCPUs (Intel Xeon).", "Our DFT code, r²SCAN DFPT Γ-point phonons, permittivity and Born charges with their ground state (17 atoms, 49 k-points, further k-points of its own for the field's response): 30 s on 16 vCPUs (AMD EPYC).", "pydefect, finite-size charge corrections, 20 runs: 2 to 7 s each on 4 vCPUs, summing to 61 s.", "Its runs, timed or not, include those on the perfect crystal, and any on an element, but not those behind its hull of competing phases."]}}